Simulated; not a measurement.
{"formula": "CoTeCl", "space_group": "C2/m", "property": "one free layer's structure and bands, and the energy to peel it off the crystal", "method": {"name": "r²SCAN+rVV10, with HSE06 for the gap that is marked so", "program": "dft", "known_error": "In our tests its exfoliation energies lay within the wide scatter of measurements for three crystals and 35% under the one measurement for a fourth, the gaps of 11 monolayers were on average a fifth narrower than tunnelling spectra give on a substrate (which itself narrows them), and the ionisation energies of three dichalcogenides were within 0.15 eV of the usual values on a substrate, so that with the narrow gaps their affinities came out 0.4 to 0.6 eV too large, while wide-gap BN's ionisation energy was 1.5 eV too small. Those tests were all without HSE06."}, "notes": ["X lies along the layer's a, and Y along its b.", "Here k is in the reciprocal vectors of the layer's cell.", "The layer's other figures leave out spin–orbit coupling.", "The shortest contact between the crystal's layers is Te–Te.", "The layer was relaxed with about 14 Å of vacuum between its images, keeping its symmetry, and wasn't tested for distortions or unstable vibrations. Its cell is converged to about 0.3% by its stress, with any steps made between relaxations in fixed cells.", "The space group and the ground state are the bulk crystal's, as are the sizes of the errors in the later notes, though their warnings about the method hold for the layer too."], "caution": "Some of these results are doubtful; see the notes after them.", "structure": {"free_layer": {"layer_group_in_its_standard_setting": "p2_1/m11", "cell": {"a": 3.494, "b": 6.249, "gamma": 90.0}, "columns": ["element", "x", "y", "height_Å"], "atoms": [["Co", 0.25, 0.7386, -0.005], ["Co", 0.75, 0.2614, 0.005], ["Te", 0.25, 0.0767, -1.333], ["Te", 0.75, 0.9233, 1.333], ["Cl", 0.75, 0.575, -1.285], ["Cl", 0.25, 0.425, 1.285]], "relaxed_in": "r²SCAN+rVV10"}, "bulk_crystal": {"cell": {"a": 13.084, "b": 3.502, "c": 6.285, "beta": 116.68}, "sites": [["Co", "4i", 0.2504, 0, 0.239], ["Te", "4i", 0.1365, 0, 0.4695], ["Cl", "4i", 0.3588, 0, 0.0249]], "relaxed_in": "r²SCAN+rVV10", "starting_structure": "a calculated one, made by putting other elements into a structure from the Materials Project or the Crystallography Open Database and relaxing it with the learned potential PET-OMat"}}, "values": {"exfoliation_energy_meV_per_Å2": 18.6, "exfoliation_energy_meV_per_atom": 68, "layer_band_gap_eV": 1.31, "layer_gap_is_direct": null, "layer_least_direct_gap_eV": 1.35, "layer_least_direct_gap_at": "Y", "layer_band_gap_hse06_eV": 2.09, "layer_band_gap_with_spin_orbit_eV": 1.28, "layer_ionisation_energy_eV": 5.7, "layer_electron_affinity_eV": 4.39, "layer_magnetic_order": "none", "layer_thickness_between_outermost_nuclei_Å": 2.67, "layer_strain_when_freed_percent": {"least": -0.6, "greatest": -0.2}, "layer_spacing_in_the_crystal_Å": 5.85, "shortest_contact_between_layers_Å": 3.76}, "ground_state": {"method": "r²SCAN+rVV10", "program": "dft", "energy_above_hull_meV_per_atom": 123, "magnetic_order": "none"}, "notes_on_the_results": {"notes": ["The layer's gap comes out indirect, with its valence top at a point near k = (0.17, 0.22) and its conduction bottom at Y, but by under 0.1 eV, too little for the method to settle.", "In HSE06, by the DFT code, at the same positions and without spin–orbit coupling, the layer's gap is 2.09 eV, indirect by 0.30 eV. If this gap lies between the filled and the empty d levels of Co, HSE06 may overstate it, since in pyrite it sets such levels over 1 eV farther apart than GW does (Zhang and Jiang, 2021, Front. Chem. 9, 747972). The crystal's gap in HSE06 is 1.60 eV.", "In the DFT code's r²SCAN+rVV10, the layer's gap is 1.28 eV with spin–orbit coupling and 1.31 eV without.", "The remaining notes are on the crystal's structure and ground state.", "At its size, the gap in r²SCAN+rVV10 is typically 20 to 40% too narrow, by our tests, and can be under half the real one."]}, "run_times": {"this_property": ["r²SCAN+rVV10 single point, 12 runs (6 atoms): from 10 s (18 k-points) to 29 s (315 k-points) on 4 vCPUs, summing to 4.7 min.", "r²SCAN+rVV10 single point (6 atoms, 315 k-points): 7 s on 16 vCPUs (AMD EPYC).", "r²SCAN+rVV10 relaxation in a fixed cell, 4 runs (6 atoms, 45 k-points, cell with vacuum): from 4 s to 10 s (both of those: 4 steps) on 16 vCPUs (AMD EPYC), summing to 31 s.", "r²SCAN+rVV10 single point with band energies, 2 runs (6 atoms, 28 k-points, bands at 67 k-points, cell with vacuum): 8 to 9 s each on 16 vCPUs (AMD EPYC).", "r²SCAN+rVV10 single point with band energies, 2 runs (6 atoms, 28 k-points, bands at 42 k-points, cell with vacuum): 24 s each on 4 vCPUs (AMD EPYC).", "HSE06 single point with band energies (6 atoms, 70 k-points, bands at 5 k-points): 44 s on 32 vCPUs (Intel Xeon).", "HSE06 single point with band energies (6 atoms, 135 k-points, bands at 9 k-points): 35 s on 16 vCPUs (Intel Xeon).", "r²SCAN+rVV10+SOC single point with band energies (6 atoms, 18 k-points, bands at 15 k-points): 8 s on 16 vCPUs (AMD EPYC).", "Together these used 72 vCPU-minutes."]}}